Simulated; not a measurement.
{"formula": "RbCuZrS3", "space_group": "Cmcm", "property": "the band gap as a Kohn–Sham gap plus an explicit derivative discontinuity", "method": {"name": "the GLLB-SC potential, starting from the crystal as relaxed in r²SCAN", "program": "GPAW 26.7.0", "run_in": "GLLB-SC", "in_general": "Kuisma and colleagues' potential (2010) models exact exchange, and jumps when an electron is added. It runs self-consistently on the ground state's structure, in any antiferromagnetic order, without spin–orbit coupling. Against measured gaps (Tran and Blaha's list, 2017), at measured cells, ours err by 0.35 eV without bias for 29 common s–p semiconductors. They average 0.8 eV too high for 19 wide-gap insulators, and 0.9 too low for four copper(I) compounds. GPAW gives the levels and the discontinuity, and our own scripts find the band edges. Any check in JDFTx uses pseudopotentials from an atomic solver of our own, since it can't read GPAW's files."}, "values": {"band_gap_in_GLLB-SC_in_eV": 1.76, "excess_of_the_least_direct_gap_over_the_band_gap_in_GLLB-SC_in_eV": 0}, "structure": {"cell": {"a": 3.767, "b": 14.742, "c": 9.83}, "sites": [["Rb", "4c", 0, 0.2571, 0.25], ["Cu", "4c", 0, 0.5345, 0.25], ["Zr", "4a", 0, 0, 0], ["S", "4c", 0, 0.9416, 0.25], ["S", "8f", 0, 0.3841, 0.553]], "relaxed_in": "r²SCAN", "starting_structure": "a calculated one from the Alexandria database"}, "notes_on_the_results": {"notes": ["Band gap in GLLB-SC, by GPAW, on the structure that r²SCAN gave: 1.76 eV, direct, at Γ.", "The Kohn–Sham levels lie 1.29 eV apart, and the derivative discontinuity raises the empty ones by 0.47 eV.", "Band gap in r²SCAN itself, by our DFT code in the ground state: 0.85 eV, direct, at Γ."]}, "run_times": {"this_calculation": ["GPAW, GLLB-SC ground state and band-edge search (12 atoms, 80 k-points): 6.1 min on 16 vCPUs (AMD EPYC)."]}}